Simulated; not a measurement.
{"material": "HfPd₃ on AlGaN₂(0001)", "family": "contacts to nitride semiconductors", "design": {"semiconductor": "AlGaN2", "face": "(0001)", "contact": "HfPd3"}, "name": "HfPd₃ on AlGaN₂(0001)", "semiconductor": "AlGaN2", "semiconductor_face": "(0001)", "contact": "HfPd3", "contact_structure": "relaxed from COD 1523506", "contact_space_group": "P6_3/mmc", "spin": "none, so any magnetic order is left out", "terminating_element": null, "segregated_element": null, "method": "Periodic cells of alternating semiconductor and contact, each with two interfaces and its own orientation of the contact, which takes the strain. The learned potential PET-MAD chose each cell's endings and arrangement. Our DFT code then relaxed all but the semiconductor's middle in r²SCAN (PAW, 480 eV). A barrier joins r²SCAN's Fermi level to the bulk's HSE06 band edges through the electrostatic potential in that middle, with spin–orbit coupling in the valence edge. It is the named face's, and the interface energy is the mean of that face's and the opposite one's. The interface energy is against the bulk semiconductor and the strained contact, whose strain energy is the learned potential's, at the chemical potentials given, which are in the middle of any range that is left free, and against the pure element for any added atoms. That with no reservoir has each cell at the potentials that favour it least, of those that the two crystals allow with the difference between the two mixed elements held as given. A relaxation has settled once its forces are under 0.12 eV/Å and the next step promises under 0.03 eV, or once they are under 0.35 eV/Å and two steps have gained under 0.03 eV.", "check_against_measurements": {"summary": "This method failed its comparison with measurements on such contacts. Against published electron barriers of 13 contacts on GaN and AlN, it was 1.16 eV off (root mean square), though studies of n-type and p-type layers differ by more than that among themselves. Within one study, the difference between two contacts was 1.00 eV off, which is worse than the 0.42 eV of predicting none. AlGaN₂, BN, most compounds and interface energies are unchecked. That comparison came before the search was made to favour stoichiometric faces, and a rerun of most of its cases was still worse than predicting none. The calculated gaps of GaN and AlN are 3.15 and 5.61 eV, against a measured 3.43 (Liu et al., MRS Proceedings) and 6.02 (Physical Review B 82, 075208, 2010). So these values are this method's, and aren't known to be a real contact's.", "properties": {}}, "notes": ["across this face the ordered alloy is a stack of pure planes, and each face is tried with only three of its four endings, so which parent compound's layer the contact meets, and a surplus of up to a plane, needn't be a preference", "on this polar face the barrier is rough, as the potential's slope in the semiconductor's middle is followed in a straight line to the face", "every interface is clean and at 0 K; the search lets the outer 3 to 4 Å of each crystal mix, which for a reactive metal can take up most or all of the contact, as that may be only 11 Å thick", "the search is short and can miss the lowest arrangement, and the barriers have no image lowering or band bending", "the k-mesh is shifted to leave out the zone's centre, so states at a band's very edge aren't sampled; a negative barrier means that the Fermi level lies in the band, and its size is rough", "VASP supplied the band edges' small steps from the k-mesh to the true extrema, and the spin–orbit shift", "the two mixed elements' chemical potentials differ as the energies of formation of AlN and GaN do, or as nearly as the contact allows", "in choosing the cells, any more or less N than a stoichiometric face has was priced at whichever end of the semiconductor's range of chemical potentials favours it least", "AlGaN₂ is an ordered crystal, which stands for the alloy with equal parts", "the search could add or remove outer atoms, so the element that meets the contact needn't be the one that usually ends this face"], "electron_barrier_eV": 1.96, "hole_barrier_eV": 2.22, "hse06_band_gap_eV": 4.18, "interface_energy_J_per_m2": 1.61, "interface_energy_with_no_reservoir_J_per_m2": 1.76, "values_are": "means over the cells", "cells_without_a_result": 0, "barrier_standard_error_eV": 0.19, "barrier_standard_error_is": "from the 0.27 eV by which such a contact's cells usually scatter", "chemical_potentials_against_the_elements_eV": {"Al": -2.6, "Ga": -0.65, "N": -0.65, "Hf": -1.78, "Pd": -0.59}, "cells": [{"contact_face": "(10-10)", "contact_strains_percent": [2.2, -3.1], "area_angstrom2": 51.4, "formula": "Al24Ga29Hf12N54Pd34", "electron_barrier_eV": 1.8, "hole_barrier_eV": 2.38, "interface_energy_J_per_m2": 1.59, "rough_electron_barrier_at_the_opposite_face_eV": 2.52, "k_mesh": [6, 4, 1], "largest_force_eV_per_angstrom": 0.099, "relaxation_settled": true, "thickest_mixed_layer_angstrom": 0.0, "contact_atoms": 46, "contact_atoms_over_3.6_angstrom_from_the_semiconductors": 31, "structure_from_the_learned_potential": {"lattice_angstrom": [[0.0, 5.448, 0.0], [-9.436, 0.0, 0.0], [-3.39, -1.275, 37.469]], "species": ["Pd", "Hf", "Pd", "Pd", "Pd", "Pd", "Pd", "Hf", "Pd", "Pd", "Hf", "Pd", "Pd", "Hf", "N", "N", "N", "N", "N", "N", "Ga", "Ga", "Ga", "Ga", "Ga", "Ga", "N", "N", "N", "N", "N", "N", "Al", "Al", "Al", "Al", "Al", "Al", "N", "N", "N", "N", "N", "N", "Ga", "Ga", "Ga", "Ga", "Ga", "Ga", "N", "N", "N", "N", "N", "N", "Al", "Al", "Al", "Al", "Al", "Al", "N", "N", "N", "N", "N", "N", "Ga", "Ga", "Ga", "Ga", "Ga", "Ga", "N", "N", "N", "N", "N", "N", "Al", "Al", "Al", "Al", "Al", "Al", "N", "N", "N", "N", "N", "N", "Ga", "Ga", "Ga", "Ga", "Ga", "Ga", "N", "N", "N", "N", "N", "N", "Al", "Al", "Al", "Al", "Al", "Al", "N", "N", "N", "N", "N", "N", "Ga", "Ga", "Ga", "Ga", "Ga", "Hf", "Pd", "Pd", "Pd", "Pd", "Pd", "Pd", "Hf", "Pd", "Pd", "Hf", "Hf", "Pd", "Pd", "Pd", "Pd", "Hf", "Pd", "Pd", "Pd", "Pd", "Pd", "Pd", "Hf", "Pd", "Pd", "Pd", "Hf", "Hf", "Pd", "Pd", "Pd"], "cartesian_positions_angstrom": [[-7.625, 3.277, -15.603], [-7.665, 0.58, -15.583], [-0.553, 1.915, -14.926], [-0.58, 4.602, -14.857], [-5.318, 1.905, -14.8], [-5.267, 4.691, -14.826], [-2.861, 0.578, -14.076], [-3.024, 3.3, -14.067], [-7.593, 4.698, -13.264], [-7.708, 2.026, -13.038], [-0.354, 0.469, -12.528], [-5.179, 3.376, -12.528], [-0.983, 3.131, -12.508], [-4.709, 0.697, -11.955], [-3.24, 5.48, -10.571], [-6.198, 5.447, -10.59], [-0.037, 0.067, -10.513], [-7.852, 2.708, -10.588], [-1.556, 2.758, -10.464], [-4.72, 2.574, -10.546], [-7.847, 4.529, -10.004], [-1.622, 4.573, -9.882], [-3.07, 1.831, -9.81], [-6.377, 1.814, -9.813], [-9.397, 1.901, -9.814], [-4.721, 4.407, -9.782], [-7.856, 4.546, -7.976], [-1.587, 4.558, -7.917], [-3.14, 1.814, -7.881], [-6.293, 1.808, -7.88], [0.005, 1.832, -7.877], [-4.717, 4.505, -7.872], [0.01, 5.451, -7.351], [-7.863, 2.746, -7.317], [-1.565, 2.741, -7.307], [-4.72, 2.696, -7.282], [-6.309, -0.013, -7.322], [-3.142, -0.004, -7.299], [-6.295, 5.443, -5.437], [-7.861, 2.732, -5.433], [-3.149, 5.447, -5.423], [-4.72, 2.719, -5.413], [0.002, -0.002, -5.452], [-1.574, 2.729, -5.427], [-7.868, 4.543, -4.754], [-9.434, 1.815, -4.764], [-4.722, 4.54, -4.751], [-6.297, 1.812, -4.754], [-1.567, 4.544, -4.756], [-3.142, 1.816, -4.748], [-7.864, 4.54, -2.798], [-9.436, 1.816, -2.798], [-4.718, 4.54, -2.798], [-6.291, 1.816, -2.798], [-1.573, 4.54, -2.798], [-3.145, 1.816, -2.798], [-6.291, 5.448, -2.226], [-7.864, 2.724, -2.226], [-3.145, 5.448, -2.226], [-4.718, 2.724, -2.226], [0.0, 0.0, -2.226], [-1.573, 2.724, -2.226], [-6.291, 5.448, -0.334], [-7.864, 2.724, -0.334], [-3.145, 5.448, -0.334], [-4.718, 2.724, -0.334], [0.0, 0.0, -0.334], [-1.573, 2.724, -0.334], [-7.864, 4.54, 0.334], [-9.436, 1.816, 0.334], [-4.718, 4.54, 0.334], [-6.291, 1.816, 0.334], [-1.573, 4.54, 0.334], [-3.145, 1.816, 0.334], [-7.864, 4.54, 2.3], [-9.436, 1.816, 2.3], [-4.718, 4.54, 2.3], [-6.291, 1.816, 2.3], [-1.573, 4.54, 2.3], [-3.145, 1.816, 2.3], [-6.291, 5.448, 2.872], [-7.864, 2.724, 2.872], [-3.145, 5.448, 2.872], [-4.718, 2.724, 2.872], [0.0, 0.0, 2.872], [-1.573, 2.724, 2.872], [-6.292, 5.449, 4.769], [-7.864, 2.724, 4.775], [-3.149, 5.452, 4.77], [-4.72, 2.724, 4.775], [0.002, 0.004, 4.77], [-1.573, 2.723, 4.772], [-7.862, 4.542, 5.424], [-9.436, 1.818, 5.428], [-4.721, 4.543, 5.423], [-6.292, 1.813, 5.429], [-1.573, 4.543, 5.411], [-3.146, 1.818, 5.427], [-7.863, 4.542, 7.395], [-4.719, 4.543, 7.393], [-1.572, 4.543, 7.371], [0.001, 1.82, 7.415], [-3.145, 1.82, 7.414], [-6.291, 1.806, 7.41], [-4.727, 2.735, 7.946], [-7.854, 2.735, 7.952], [-1.572, 2.744, 7.945], [-0.004, 5.438, 7.944], [-3.141, 5.437, 7.943], [-6.292, 5.434, 7.976], [-4.753, 2.747, 9.856], [-7.828, 2.745, 9.867], [-0.02, 5.428, 9.848], [-3.128, 5.427, 9.846], [-6.295, 5.414, 9.891], [-1.573, 2.818, 9.865], [-6.287, 1.778, 10.508], [-3.204, 1.823, 10.463], [-9.381, 1.824, 10.473], [-4.736, 4.55, 10.668], [-7.851, 4.548, 10.678], [-1.573, 4.61, 10.949], [-1.588, 1.973, 12.304], [-8.573, 0.661, 12.82], [-4.061, 0.672, 12.806], [-3.962, 3.387, 12.861], [-8.657, 3.383, 12.871], [-6.313, 4.7, 13.474], [-6.317, 2.011, 13.747], [-1.596, 0.616, 14.517], [-1.593, 3.369, 14.545], [-3.954, 4.721, 15.251], [-8.67, 4.723, 15.275], [-3.961, 1.995, 15.304], [-8.666, 1.997, 15.322], [-6.312, 3.356, 16.115], [-6.314, 0.644, 16.103], [-1.599, 2.0, 16.894], [-1.591, 4.732, 16.983], [-8.666, 0.641, 17.751], [-8.672, 3.364, 17.752], [-3.962, 0.629, 17.732], [-3.954, 3.362, 17.725], [-6.313, 2.0, 18.526], [-6.324, 4.726, 18.565], [-1.587, 3.376, 19.386], [-1.589, 0.631, 19.377], [-3.947, 4.705, 20.155], [-8.675, 2.006, 20.234], [-3.933, 1.986, 20.146], [-8.679, 4.732, 20.192], [-6.32, 0.638, 20.995], [-6.305, 3.375, 20.989]]}, "structure_relaxed_in_r2scan": {"lattice_angstrom": [[0.0, 5.448, 0.0], [-9.436, 0.0, 0.0], [-3.527, -0.992, 37.44]], "species": ["Pd", "Hf", "Pd", "Pd", "Pd", "Pd", "Pd", "Hf", "Pd", "Pd", "Hf", "Pd", "Pd", "Hf", "N", "N", "N", "N", "N", "N", "Ga", "Ga", "Ga", "Ga", "Ga", "Ga", "N", "N", "N", "N", "N", "N", "Al", "Al", "Al", "Al", "Al", "Al", "N", "N", "N", "N", "N", "N", "Ga", "Ga", "Ga", "Ga", "Ga", "Ga", "N", "N", "N", "N", "N", "N", "Al", "Al", "Al", "Al", "Al", "Al", "N", "N", "N", "N", "N", "N", "Ga", "Ga", "Ga", "Ga", "Ga", "Ga", "N", "N", "N", "N", "N", "N", "Al", "Al", "Al", "Al", "Al", "Al", "N", "N", "N", "N", "N", "N", "Ga", "Ga", "Ga", "Ga", "Ga", "Ga", "N", "N", "N", "N", "N", "N", "Al", "Al", "Al", "Al", "Al", "Al", "N", "N", "N", "N", "N", "N", "Ga", "Ga", "Ga", "Ga", "Ga", "Hf", "Pd", "Pd", "Pd", "Pd", "Pd", "Pd", "Hf", "Pd", "Pd", "Hf", "Hf", "Pd", "Pd", "Pd", "Pd", "Hf", "Pd", "Pd", "Pd", "Pd", "Pd", "Pd", "Hf", "Pd", "Pd", "Pd", "Hf", "Hf", "Pd", "Pd", "Pd"], "cartesian_positions_angstrom": [[-7.476, 2.985, -15.676], [-7.493, 0.267, -15.582], [-0.423, 1.627, -14.928], [-0.425, 4.325, -14.898], [-5.132, 1.6, -14.828], [-5.111, 4.368, -14.808], [-2.709, 0.259, -14.081], [-2.849, 2.978, -13.993], [-7.49, 4.332, -13.262], [-7.531, 1.66, -13.212], [-0.244, 0.236, -12.539], [-5.034, 2.961, -12.485], [-0.754, 2.936, -12.5], [-4.799, 0.23, -12.163], [-3.301, 5.49, -10.59], [-6.206, 5.481, -10.556], [-0.056, 0.07, -10.506], [-7.862, 2.75, -10.524], [-1.562, 2.776, -10.489], [-4.73, 2.754, -10.39], [-7.842, 4.56, -9.976], [-1.677, 4.584, -9.914], [-3.13, 1.857, -9.897], [-6.337, 1.858, -9.859], [-9.417, 1.916, -9.835], [-4.739, 4.509, -9.678], [-7.869, 4.582, -7.942], [-1.605, 4.584, -7.924], [-3.147, 1.84, -7.896], [-6.302, 1.837, -7.87], [-0.009, 1.854, -7.872], [-4.731, 4.567, -7.788], [-0.009, 5.477, -7.358], [-7.87, 2.767, -7.337], [-1.584, 2.761, -7.335], [-4.725, 2.721, -7.297], [-6.328, 0.034, -7.298], [-3.142, 0.043, -7.293], [-6.306, 5.465, -5.406], [-7.869, 2.749, -5.429], [-3.147, 5.469, -5.404], [-4.722, 2.733, -5.405], [-0.008, 0.014, -5.443], [-1.58, 2.748, -5.429], [-7.878, 4.556, -4.762], [-9.441, 1.831, -4.779], [-4.726, 4.556, -4.764], [-6.303, 1.834, -4.761], [-1.572, 4.557, -4.764], [-3.144, 1.836, -4.757], [-7.864, 4.54, -2.798], [-9.436, 1.816, -2.798], [-4.718, 4.54, -2.798], [-6.291, 1.816, -2.798], [-1.573, 4.54, -2.798], [-3.145, 1.816, -2.798], [-6.291, 5.448, -2.226], [-7.864, 2.724, -2.226], [-3.145, 5.448, -2.226], [-4.718, 2.724, -2.226], [0.0, 0.0, -2.226], [-1.573, 2.724, -2.226], [-6.291, 5.448, -0.334], [-7.864, 2.724, -0.334], [-3.145, 5.448, -0.334], [-4.718, 2.724, -0.334], [0.0, 0.0, -0.334], [-1.573, 2.724, -0.334], [-7.864, 4.54, 0.334], [-9.436, 1.816, 0.334], [-4.718, 4.54, 0.334], [-6.291, 1.816, 0.334], [-1.573, 4.54, 0.334], [-3.145, 1.816, 0.334], [-7.864, 4.54, 2.3], [-9.436, 1.816, 2.3], [-4.718, 4.54, 2.3], [-6.291, 1.816, 2.3], [-1.573, 4.54, 2.3], [-3.145, 1.816, 2.3], [-6.291, 5.448, 2.872], [-7.864, 2.724, 2.872], [-3.145, 5.448, 2.872], [-4.718, 2.724, 2.872], [0.0, 0.0, 2.872], [-1.573, 2.724, 2.872], [-6.292, 5.449, 4.763], [-7.864, 2.723, 4.77], [-3.148, 5.451, 4.767], [-4.719, 2.723, 4.77], [0.002, 0.003, 4.768], [-1.573, 2.721, 4.767], [-7.86, 4.541, 5.427], [-9.436, 1.818, 5.433], [-4.723, 4.542, 5.426], [-6.292, 1.812, 5.434], [-1.573, 4.54, 5.417], [-3.146, 1.818, 5.432], [-7.86, 4.542, 7.386], [-4.724, 4.543, 7.384], [-1.573, 4.538, 7.372], [-0.0, 1.821, 7.406], [-3.146, 1.821, 7.404], [-6.292, 1.809, 7.396], [-4.73, 2.735, 7.963], [-7.853, 2.735, 7.968], [-1.573, 2.735, 7.966], [0.001, 5.438, 7.95], [-3.148, 5.438, 7.947], [-6.293, 5.44, 7.996], [-4.755, 2.749, 9.855], [-7.828, 2.748, 9.863], [-0.012, 5.431, 9.834], [-3.136, 5.431, 9.831], [-6.294, 5.429, 9.893], [-1.573, 2.812, 9.882], [-6.288, 1.793, 10.591], [-3.229, 1.822, 10.504], [-9.357, 1.822, 10.511], [-4.754, 4.551, 10.713], [-7.832, 4.551, 10.722], [-1.575, 4.641, 10.899], [-1.581, 1.995, 12.273], [-8.581, 0.623, 12.793], [-4.03, 0.626, 12.78], [-3.966, 3.364, 12.839], [-8.64, 3.364, 12.849], [-6.304, 4.691, 13.436], [-6.305, 1.984, 13.647], [-1.586, 0.602, 14.452], [-1.586, 3.359, 14.513], [-3.937, 4.71, 15.195], [-8.671, 4.71, 15.214], [-3.954, 1.978, 15.26], [-8.657, 1.979, 15.277], [-6.306, 3.332, 16.064], [-6.306, 0.63, 16.059], [-1.585, 1.985, 16.857], [-1.582, 4.724, 16.928], [-8.655, 0.622, 17.704], [-8.658, 3.35, 17.699], [-3.954, 0.619, 17.678], [-3.95, 3.351, 17.672], [-6.304, 1.985, 18.474], [-6.311, 4.708, 18.532], [-1.583, 3.369, 19.303], [-1.583, 0.606, 19.312], [-3.941, 4.703, 20.103], [-8.661, 1.987, 20.186], [-3.931, 1.984, 20.115], [-8.677, 4.706, 20.146], [-6.311, 0.61, 20.953], [-6.304, 3.36, 20.957]]}}, {"contact_face": "(0001)", "contact_strains_percent": [-3.1, -3.1], "area_angstrom2": 25.7, "formula": "Al12Ga15Hf7N27Pd21", "electron_barrier_eV": 2.13, "hole_barrier_eV": 2.06, "interface_energy_J_per_m2": 1.64, "rough_electron_barrier_at_the_opposite_face_eV": 1.37, "k_mesh": [6, 6, 1], "largest_force_eV_per_angstrom": 0.02, "relaxation_settled": true, "thickest_mixed_layer_angstrom": 0.0, "contact_atoms": 28, "contact_atoms_over_3.6_angstrom_from_the_semiconductors": 20, "structure_from_the_learned_potential": {"lattice_angstrom": [[0.0, 5.448, 0.0], [-4.718, -2.724, 0.0], [-1.576, -0.898, 39.849]], "species": ["Hf", "Pd", "Pd", "Pd", "Pd", "Pd", "Pd", "Hf", "N", "N", "N", "Ga", "Ga", "Ga", "N", "N", "N", "Al", "Al", "Al", "N", "N", "N", "Ga", "Ga", "Ga", "N", "N", "N", "Al", "Al", "Al", "N", "N", "N", "Ga", "Ga", "Ga", "N", "N", "N", "Al", "Al", "Al", "N", "N", "N", "Ga", "Ga", "Ga", "Al", "N", "N", "N", "Al", "Al", "N", "N", "Ga", "Ga", "Ga", "N", "Hf", "Pd", "Pd", "Pd", "Pd", "Pd", "Pd", "Hf", "Hf", "Pd", "Pd", "Pd", "Pd", "Pd", "Pd", "Hf", "Hf", "Pd", "Pd", "Pd"], "cartesian_positions_angstrom": [[-3.149, 3.626, -15.144], [-0.755, 2.256, -15.054], [-3.158, 0.936, -15.052], [-0.812, 4.961, -15.05], [-2.298, 2.3, -12.816], [-0.003, 0.838, -12.814], [-2.418, -0.417, -12.812], [-0.001, 3.633, -12.056], [-3.229, 0.045, -10.573], [0.001, 5.351, -10.571], [-1.491, 2.772, -10.57], [-3.065, 1.861, -9.844], [-0.001, 1.722, -9.844], [-1.652, -0.863, -9.842], [-3.132, 1.823, -7.909], [0.0, 1.8, -7.909], [-1.586, -0.901, -7.908], [-1.567, 2.727, -7.307], [-3.151, 0.003, -7.307], [0.0, 5.441, -7.307], [-3.149, 0.002, -5.435], [-0.001, -0.002, -5.435], [-1.571, 2.726, -5.435], [-4.719, -0.908, -4.75], [-1.575, 4.541, -4.75], [-3.145, 1.817, -4.75], [-4.718, -0.908, -2.798], [-1.573, 4.54, -2.798], [-3.145, 1.816, -2.798], [-3.145, 0.0, -2.226], [0.0, 0.0, -2.226], [-1.573, 2.724, -2.226], [-3.145, 0.0, -0.334], [0.0, 0.0, -0.334], [-1.573, 2.724, -0.334], [-4.718, -0.908, 0.334], [-1.573, 4.54, 0.334], [-3.145, 1.816, 0.334], [-4.718, -0.908, 2.3], [-1.573, 4.54, 2.3], [-3.145, 1.816, 2.3], [-3.145, 0.0, 2.872], [0.0, 0.0, 2.872], [-1.573, 2.724, 2.872], [-3.147, 0.001, 4.762], [-0.001, 0.001, 4.776], [-1.574, 2.725, 4.773], [-4.714, -0.902, 5.425], [-1.58, 4.544, 5.425], [-3.144, 1.81, 5.425], [-3.145, 0.001, 8.0], [0.011, 1.826, 7.399], [-1.586, 4.545, 7.398], [-3.142, 1.802, 7.398], [-4.718, -2.723, 7.922], [-1.572, 2.725, 7.938], [-0.002, 0.001, 9.795], [-1.574, 2.725, 9.827], [-3.161, 1.88, 10.541], [-1.512, 4.523, 10.54], [-0.049, 1.772, 10.54], [-3.147, 0.001, 9.98], [-3.151, -0.001, 13.081], [-0.803, 4.07, 12.961], [-3.132, 2.724, 12.963], [-0.801, 1.379, 12.961], [-2.358, 1.361, 15.342], [-2.369, -1.368, 15.345], [-4.725, 0.006, 15.345], [-4.723, 2.722, 15.352], [-1.578, 2.725, 17.776], [-3.929, 1.351, 17.695], [-1.593, 0.002, 17.696], [-3.931, -1.346, 17.697], [-2.367, 4.092, 20.068], [-4.716, 0.004, 20.07], [-2.366, 1.359, 20.071], [-4.724, 2.726, 20.05], [-3.153, 0.002, 22.555], [-0.81, 4.077, 22.4], [-3.131, 2.721, 22.401], [-0.798, 1.388, 22.403]]}, "structure_relaxed_in_r2scan": {"lattice_angstrom": [[0.0, 5.448, 0.0], [-4.718, -2.724, 0.0], [-1.579, -0.912, 39.783]], "species": ["Hf", "Pd", "Pd", "Pd", "Pd", "Pd", "Pd", "Hf", "N", "N", "N", "Ga", "Ga", "Ga", "N", "N", "N", "Al", "Al", "Al", "N", "N", "N", "Ga", "Ga", "Ga", "N", "N", "N", "Al", "Al", "Al", "N", "N", "N", "Ga", "Ga", "Ga", "N", "N", "N", "Al", "Al", "Al", "N", "N", "N", "Ga", "Ga", "Ga", "Al", "N", "N", "N", "Al", "Al", "N", "N", "Ga", "Ga", "Ga", "N", "Hf", "Pd", "Pd", "Pd", "Pd", "Pd", "Pd", "Hf", "Hf", "Pd", "Pd", "Pd", "Pd", "Pd", "Pd", "Hf", "Hf", "Pd", "Pd", "Pd"], "cartesian_positions_angstrom": [[-3.137, 3.634, -15.081], [-0.742, 2.268, -15.009], [-3.156, 0.945, -15.006], [-0.801, 4.965, -15.012], [-2.277, 2.308, -12.777], [0.006, 0.821, -12.783], [-2.425, -0.413, -12.784], [0.008, 3.634, -12.136], [-3.224, 0.042, -10.534], [0.003, 5.358, -10.533], [-1.498, 2.77, -10.538], [-3.072, 1.857, -9.848], [-0.001, 1.732, -9.852], [-1.645, -0.866, -9.851], [-3.134, 1.822, -7.886], [-0.001, 1.802, -7.888], [-1.585, -0.902, -7.888], [-1.568, 2.727, -7.313], [-3.151, 0.002, -7.314], [-0.001, 5.442, -7.314], [-3.149, 0.001, -5.423], [-0.0, -0.003, -5.424], [-1.57, 2.725, -5.423], [-4.718, -0.91, -4.756], [-1.574, 4.54, -4.756], [-3.145, 1.816, -4.757], [-4.718, -0.908, -2.798], [-1.573, 4.54, -2.798], [-3.145, 1.816, -2.798], [-3.145, 0.0, -2.226], [0.0, 0.0, -2.226], [-1.573, 2.724, -2.226], [-3.145, 0.0, -0.334], [0.0, 0.0, -0.334], [-1.573, 2.724, -0.334], [-4.718, -0.908, 0.334], [-1.573, 4.54, 0.334], [-3.145, 1.816, 0.334], [-4.718, -0.908, 2.3], [-1.573, 4.54, 2.3], [-3.145, 1.816, 2.3], [-3.145, 0.0, 2.872], [0.0, 0.0, 2.872], [-1.573, 2.724, 2.872], [-3.146, 0.001, 4.753], [-0.001, 0.001, 4.767], [-1.574, 2.724, 4.767], [-4.711, -0.902, 5.43], [-1.582, 4.545, 5.43], [-3.147, 1.808, 5.43], [-3.148, 0.002, 8.025], [0.014, 1.825, 7.388], [-1.59, 4.551, 7.388], [-3.148, 1.8, 7.388], [-4.72, -2.723, 7.938], [-1.574, 2.726, 7.935], [-0.002, 0.002, 9.799], [-1.576, 2.726, 9.795], [-3.15, 1.898, 10.569], [-1.505, 4.504, 10.563], [-0.071, 1.777, 10.567], [-3.148, 0.002, 9.998], [-3.14, -0.003, 12.997], [-0.805, 4.071, 12.976], [-3.111, 2.705, 12.98], [-0.779, 1.388, 12.98], [-2.348, 1.356, 15.343], [-2.36, -1.368, 15.34], [-4.715, 0.005, 15.341], [-4.712, 2.723, 15.312], [-1.571, 2.719, 17.719], [-3.917, 1.338, 17.686], [-1.592, -0.007, 17.686], [-3.92, -1.348, 17.685], [-2.361, 4.086, 20.051], [-4.711, -0.004, 20.051], [-2.359, 1.352, 20.049], [-4.716, 2.718, 20.041], [-3.145, -0.003, 22.497], [-0.802, 4.062, 22.382], [-3.118, 2.716, 22.382], [-0.794, 1.382, 22.384]]}}], "notes_on_the_results": {"notes": ["the search could add or remove atoms at the chemical potentials given, as if from a reservoir, and the interface energy includes what that gained; had the two crystals been their only source, with pure elements left over or the alloy's proportions shifted, the same cells would give 1.76 J/m², or less if those elements reacted in turn"]}, "run_times": ["structure search with the learned potential PET-MAD, 2 runs (82 to 153 atoms): 350 to 1,001 s each on 16 vCPUs (AMD EPYC, Intel Xeon).", "r²SCAN relaxation in our DFT code, 2 runs (82 to 153 atoms): 272 to 846 s each on 16 vCPUs (AMD EPYC).", "r²SCAN single point in our DFT code (153 atoms): 1,028 s on 16 vCPUs (AMD EPYC).", "r²SCAN single point in our DFT code (82 atoms): 112 s on 16 vCPUs (AMD EPYC)."]}